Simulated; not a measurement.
{"property": "core-level binding energies and their shifts (XPS)", "surface": "bare monoclinic ZrO₂(-111)", "species": "The face's own top atoms, with nothing added.", "structure_from": "r²SCAN+rVV10 in our DFT code relaxed it.", "series": ["Core levels of bare oxides, changing the oxide", "Core levels of monoclinic ZrO₂(-111), changing how the surface is ended"], "slab": "The slab was cut from the bulk crystal, with 3 trilayers, of which the lowest is held. Its back is bare and relaxed. Here its cell has 72 O and 36 Zr in all, on 1.33 nm².", "definition": "A binding energy is the energy that takes one electron out of that atom's core shell, with the other electrons relaxed and the nuclei held, as in the main line of an X-ray photoelectron spectrum (XPS). It counts from the clean face's vacuum level, with the substrate's own lines held where they are on the clean face, as spectra are aligned in practice. A measured spectrum counts from the sample's Fermi level, and so lies several eV lower, so it's the distances between the lines here, the substrate's included, that compare with one. A shift is this line less the other, so that a positive one is a higher binding energy. Its initial-state part is the change in the depth of the shell's Kohn–Sham level without a hole, and its final-state part is the rest, which is negative where the hole is better screened. Satellites, multiplets and vibrations are left out.", "method": "Plane-wave PAW DFT in VASP 6.6.1, in r²SCAN, HSE06 and PBEsol, all on that one structure, with a cutoff of 450 eV, real-space projectors, Gaussian smearing of 0.05 eV, the Γ point, and the Coulomb kernel cut off across the vacuum. The PAW files are O and Zr_sv. Each energy is the difference of two self-consistent total energies, with and without the hole (ΔSCF). The hole is spherical and has no spin, and the rest of the core is frozen. The runs have no spin. The electron leaves the slab. Our own classical correction turns the thin slab, with a hole in every cell, into a thick solid with one hole. It treats the hole as a charge in a layered dielectric (after Komsa and Pasquarello, Phys. Rev. Lett. 110, 095505, 2013), whose permittivity is the slab's own answer to a field in r²SCAN. With a hole the bands' fillings are held, with few or no empty bands, so VASP's warnings of too few bands and of their order are expected. The energy is minimised until a step gains under 3 meV, or for at most 16 steps (twice, if those still gain over 30), in PBEsol from the ground state's orbitals, and then in each other functional from the last one's. That aims at the state which grows out of the ground state, though where the hole pulls an empty level down, electrons can drift into it. Charges are Bader's, from critic2, and count the hole's own. They're only a rough guide to a shift, since a hole makes its atom's basin swell, and the border between two atoms of one element moves easily. A bond here is a distance within about 0.4 Å of the sum of two covalent radii.", "scale": "The calculation gives only differences, so each functional is made to match one measured line of each element, which no shift depends on: O 1s at 539.9 eV in H2O gas (as given by Ozaki et al., 2016); Zr 3d5/2 at 178.8 eV from the Fermi level in zirconium (as given by the X-Ray Data Booklet), with HSE06 made to match r²SCAN on ZrCl4 gas instead. ", "known_errors": "Our lab check was on OH, water and small molecules on oxides, half of them on TiO₂. r²SCAN missed 14 measured shifts between two lines of one element in one sample by 0.30 eV on average, or 11% of their mean size (HSE06 by 0.31 eV and PBEsol by 0.29 eV), and by 1.1 at most, and had the right sign in 14 of the 14 of 0.2 eV or more. It missed 4 distances between lines of unlike elements by 0.34 eV on average, or 0.16% (HSE06 by 0.26 eV and PBEsol by 0.53 eV), and by 0.5 at most. That met our own marks. It had no case like this one, with such a species on this sort of substrate, so these values' errors may be larger. A transition metal's own line in a compound is less sure: r²SCAN missed 6 measured shifts of Ti, Cr, Fe and Co between gases by 0.45 eV on average, or 18% (HSE06 by 0.30 eV). The scale of Zr is set in a metallic crystal, and carries over to other materials less well. On such scales r²SCAN's binding energies of gases were off from measurements by -0.1 to +0.1 eV for Sn, -1.2 to -0.3 eV for Ti, -1.1 to -0.3 eV for Cr, +0.3 to +0.4 eV for Fe and +0.2 to +0.9 eV for Co (at most 0.3%), and no other element was tested. A distance between such a line and another element's has that error too, and shifts between like compounds should be surer. On the molecules by which we chose the PAW files, r²SCAN's shifts differed on average from those of all-electron PySCF, whose whole core relaxes, by 0.03 eV for O (2%; 8 molecules; 0.05 eV in the final-state part alone) and 0.05 eV for Zr (2%; 4 molecules; 0.05 eV in the final-state part alone). In tests on a few insulators and semiconductors, a line moved by 0.03 eV on average and 0.16 at most with the holes twice as far apart, at the same coverage (21 holes, in PBEsol); by 0.03 eV on average and 0.10 at most with a thicker slab (9 holes, in PBEsol); by 0.01 eV on average and 0.08 at most with a finer k-mesh (15 holes, in PBEsol); by 0.03 eV on average and 0.13 at most with a cutoff of 600 eV and exact projectors (9 holes, in r²SCAN). Between our thin slabs of one compound, the distance of the substrate's own lines from each other varies by up to about 0.4 eV (0.7 in SrTiO₃). A line also depends on its structure: bonds 0.02 Å shorter moved one molecule's Hf 4f by 0.22 eV.", "substrate": {"about": "Its own lines are of a hole on one atom near the clean slab's middle, which is only 4 Å under its outermost atoms, moved by their initial-state shifts to the mean of that element's atoms there.", "binding_energy_eV": {"Zr 3d5/2": {"r²SCAN": 186.73, "HSE06": 186.76, "PBEsol": 186.43}, "O 1s": {"r²SCAN": 535.15, "HSE06": 535.18, "PBEsol": 535.34}}, "standard_deviation_of_those_atoms'_levels_in_r²SCAN_eV": {"Zr": 0.09, "O": 0.29}, "electronic_permittivity_in_the_slab's_middle_in_r²SCAN": 4.9}, "lines": [{"line": "O 1s", "atom": "O1", "which_is": "O bonded to 2 Zr", "atoms_like_it_with_itself": 3, "bond_lengths_ang": {"Zr": [1.98, 1.98]}, "height_over_the_clean_face's_outermost_heavy_atom_ang": 0.0, "binding_energy_eV": {"r²SCAN": 534.21, "HSE06": 534.17, "PBEsol": 534.43}, "shifts": [{"from": "the substrate's own line", "eV": {"r²SCAN": -0.94, "HSE06": -1.01, "PBEsol": -0.9}, "initial-state_part_in_r²SCAN_eV": -1.01, "final-state_part_in_r²SCAN_eV": 0.07}], "in_r²SCAN": {"bader_charge_without_and_with_the_hole_e": [-1.2, -0.74], "correction_for_the_hole's_images_already_included_eV": 2.17}}, {"line": "Zr 3d5/2", "atom": "Zr2", "which_is": "Zr bonded to 6 O", "atoms_like_it_with_itself": 9, "bond_lengths_ang": {"O": [2.06, 2.11, 2.12, 2.12, 2.12, 2.16]}, "height_over_the_clean_face's_outermost_heavy_atom_ang": -1.4, "binding_energy_eV": {"r²SCAN": 186.75, "HSE06": 186.8, "PBEsol": 186.45}, "shifts": [{"from": "the substrate's own line", "eV": {"r²SCAN": 0.02, "HSE06": 0.04, "PBEsol": 0.03}, "initial-state_part_in_r²SCAN_eV": -0.08, "final-state_part_in_r²SCAN_eV": 0.1}], "in_r²SCAN": {"bader_charge_without_and_with_the_hole_e": [2.62, 2.66], "range_of_the_like_atoms'_initial-state_shifts_from_this_one_eV": [-0.13, 0.22], "correction_for_the_hole's_images_already_included_eV": 2.07}}, {"line": "O 1s", "atom": "O3", "which_is": "O bonded to 3 Zr", "atoms_like_it_with_itself": 6, "bond_lengths_ang": {"Zr": [2.08, 2.12, 2.27]}, "height_over_the_clean_face's_outermost_heavy_atom_ang": -0.4, "binding_energy_eV": {"r²SCAN": 534.88, "HSE06": 534.89, "PBEsol": 535.07}, "shifts": [{"from": "the substrate's own line", "eV": {"r²SCAN": -0.27, "HSE06": -0.29, "PBEsol": -0.27}, "initial-state_part_in_r²SCAN_eV": -0.37, "final-state_part_in_r²SCAN_eV": 0.1}], "in_r²SCAN": {"bader_charge_without_and_with_the_hole_e": [-1.32, -0.81], "correction_for_the_hole's_images_already_included_eV": 2.14}}, {"line": "Zr 3d5/2", "atom": "Zr4", "which_is": "Zr bonded to 7 O", "atoms_like_it_with_itself": 3, "bond_lengths_ang": {"O": "1.98 to 2.34"}, "height_over_the_clean_face's_outermost_heavy_atom_ang": -1.4, "binding_energy_eV": {"r²SCAN": 186.5, "HSE06": 186.52, "PBEsol": 186.21}, "shifts": [{"from": "the substrate's own line", "eV": {"r²SCAN": -0.23, "HSE06": -0.25, "PBEsol": -0.21}, "initial-state_part_in_r²SCAN_eV": -0.36, "final-state_part_in_r²SCAN_eV": 0.13}], "in_r²SCAN": {"bader_charge_without_and_with_the_hole_e": [2.63, 2.68], "correction_for_the_hole's_images_already_included_eV": 2.09}}, {"line": "O 1s", "atom": "O5", "which_is": "O bonded to 4 Zr", "atoms_like_it_with_itself": 6, "bond_lengths_ang": {"Zr": [2.12, 2.16, 2.26, 2.34]}, "height_over_the_clean_face's_outermost_heavy_atom_ang": -2.1, "binding_energy_eV": {"r²SCAN": 535.05, "HSE06": 535.08, "PBEsol": 535.25}, "shifts": [{"from": "the substrate's own line", "eV": {"r²SCAN": -0.1, "HSE06": -0.09, "PBEsol": -0.09}, "initial-state_part_in_r²SCAN_eV": -0.22, "final-state_part_in_r²SCAN_eV": 0.12}], "in_r²SCAN": {"bader_charge_without_and_with_the_hole_e": [-1.36, -0.85], "range_of_the_like_atoms'_initial-state_shifts_from_this_one_eV": [0.0, 0.31], "correction_for_the_hole's_images_already_included_eV": 2.04}}, {"line": "O 1s", "atom": "O6", "which_is": "O bonded to 3 Zr", "atoms_like_it_with_itself": 6, "bond_lengths_ang": {"Zr": [2.06, 2.13, 2.17]}, "height_over_the_clean_face's_outermost_heavy_atom_ang": -0.9, "binding_energy_eV": {"r²SCAN": 534.73, "HSE06": 534.73, "PBEsol": 534.93}, "shifts": [{"from": "the substrate's own line", "eV": {"r²SCAN": -0.42, "HSE06": -0.45, "PBEsol": -0.41}, "initial-state_part_in_r²SCAN_eV": -0.57, "final-state_part_in_r²SCAN_eV": 0.15}], "in_r²SCAN": {"bader_charge_without_and_with_the_hole_e": [-1.31, -0.81], "range_of_the_like_atoms'_initial-state_shifts_from_this_one_eV": [0.0, 0.2], "correction_for_the_hole's_images_already_included_eV": 2.11}}, {"line": "O 1s", "atom": "O7", "which_is": "O bonded to 3 Zr", "atoms_like_it_with_itself": 3, "bond_lengths_ang": {"Zr": [2.0, 2.08, 2.21]}, "height_over_the_clean_face's_outermost_heavy_atom_ang": -2.5, "binding_energy_eV": {"r²SCAN": 534.99, "HSE06": 534.97, "PBEsol": 535.18}, "shifts": [{"from": "the substrate's own line", "eV": {"r²SCAN": -0.16, "HSE06": -0.21, "PBEsol": -0.16}, "initial-state_part_in_r²SCAN_eV": -0.24, "final-state_part_in_r²SCAN_eV": 0.08}], "in_r²SCAN": {"bader_charge_without_and_with_the_hole_e": [-1.29, -0.81], "correction_for_the_hole's_images_already_included_eV": 2.03}}], "agreement_of_the_functionals": {"shifts_whose_sign_they_agree_on": 5, "shifts_whose_sign_they_disagree_on": 0, "other_shifts_within_0.1_eV_of_zero_in_one_or_more": 2, "their_mean_span": "0.04 eV, or 13% of the shifts' mean size"}, "structure": {"about": "In Å, with z along the outward normal. The atoms with lines are numbered, and the slab's nearest atoms follow.", "cell_ang": [[11.97, 0.0, 0.0], [-4.981, 11.115, 0.0], [0.0, 0.0, 19.0]], "atoms": ["O1 0.00 0.00 0.00", "Zr2 1.70 3.10 -1.43", "O3 -2.68 2.79 -0.45", "Zr4 1.09 -0.83 -1.43", "O5 -3.41 0.98 -2.15", "O6 -0.23 2.57 -0.93", "O7 0.08 7.54 -2.50", "Zr -1.52 0.88 -0.90", "Zr -0.85 8.29 -0.90", "Zr 0.06 7.03 -4.52", "Zr -1.48 4.34 -1.15", "O -0.11 -2.50 -1.14", "O 3.57 2.70 -0.54", "O 1.31 3.02 -3.51", "O 2.91 4.68 -2.15", "O 2.13 1.09 -1.95", "Zr -4.55 2.88 -1.43", "Zr -4.62 -0.60 -1.43", "O 2.97 -0.92 -0.45", "Zr -3.69 0.94 -4.29", "O 0.55 4.91 -1.14", "O -0.59 0.13 -2.50", "Zr 1.76 6.58 -1.43", "O 1.44 -0.77 -3.74", "O 2.24 -2.73 -2.15", "O 2.11 6.64 -3.74", "O 0.67 7.41 0.00", "O -5.77 1.20 -1.14", "O -4.21 2.93 -3.74", "O -2.75 -1.00 -0.54", "O -3.52 4.79 -1.95"]}, "run_times": ["the ground state of a slab in VASP, in PBEsol and then r²SCAN and then HSE06, with its answer to a field (108 atoms): 4,306 s on 16 vCPUs (AMD EPYC).", "a core hole of a slab in VASP, in PBEsol and then r²SCAN and then HSE06, 9 runs (108 atoms): 1,099 to 2,219 s each on 16 vCPUs (AMD EPYC, Intel Xeon)."]}